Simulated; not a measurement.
{"formula": "Cr2MnAl", "space_group": "Immm", "property": "magnetic moments under pressure", "method": {"name": "r²SCAN, from cells of slightly less and more volume with the shape and atoms relaxed, at 0 K", "program": "dft", "known_error": "In our tests of r²SCAN on three strongly magnetic metals, the net moment's fall with pressure was within 12% of the measured one in two of them, but three times too small in YFe₂, and in 29 crystals whose d ln m/d ln V was 1 or more, another meta-GGA found no magnetic order in half, and typically differed by a factor of two in the rest."}, "notes": ["The remaining notes are on the crystal's structure and ground state.", "r²SCAN puts the magnetic metals Cr, Fe and Co too low in energy beside many of their compounds, so one that has been made can seem unstable, most of all where that element is among its competing phases.", "r²SCAN can give a metal moments that are too large, or that the real one lacks, and can choose the wrong order.", "r²SCAN's large moments on Cr made several metals' volumes over 5% too large in our tests."], "caution": "Some of these results are doubtful; see the notes after them.", "structure": {"cell": {"a": 3.041, "b": 4.25, "c": 8.615}, "sites": [["Cr", "4i", 0, 0, 0.2419], ["Mn", "2b", 0, 0.5, 0.5], ["Al", "2d", 0.5, 0, 0.5]], "relaxed_in": "r²SCAN", "starting_structure": "a calculated one from the Alexandria database"}, "values": {"log_moment_slope_with_log_volume": null, "hydrostatic_bulk_modulus_GPa": null}, "ground_state": {"method": "r²SCAN", "program": "dft", "energy_above_hull_meV_per_atom": 45, "magnetic_order": "antiferromagnetic"}, "notes_on_the_results": {"notes": ["Under pressure the cell's shape doesn't follow smoothly, so the numbers that follow may be far off, and don't count as results. With 2% less and more volume (steps of 0.02 in ln V), and the shape and atoms relaxed, in the same magnetic order, the pressure changes by +1.91 and −1.75 GPa, which is a bulk modulus of 91.5 GPa. Each 1% of volume changes a by 0.27%, b by 0.37% and c by 0.36%. The integral of the spin density's size, which is 2.50 μB per atom, changes by −2.34% when squeezed and by +2.24% when stretched, so d ln m/d ln V is 1.14.", "In this method a strain lowers the structure's energy, so it is mechanically unstable, and these results are for it with its symmetry kept."]}, "run_times": {"this_property": ["r²SCAN relaxation in a fixed cell, 8 runs (8 atoms, 792 k-points, spin-polarised): from 11 s to 24 s (both of those: 2 steps) on 16 vCPUs (Intel Xeon), summing to 2.0 min."]}}